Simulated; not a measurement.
{"formula": "NdP5", "space_group": "P2_1/m", "property": "infrared spectrum", "method": {"name": "r²SCAN, from the harmonic vibrations at Γ and the Born charges", "program": "our DFT code", "known_error": "In our tests of r²SCAN on 200 measured infrared and Raman lines of 41 crystals, half of the frequencies were within 1.6% and nine in ten within 7%, soft ones worst, but no intensity was compared with a measurement; none of those tests used our PAW files with 4f in the core."}, "notes": ["By symmetry, the optical modes are 10Ag + 8Bg, seen in Raman spectra alone; and 7Au + 8Bu, seen in infrared spectra alone.", "Only a few kinds of bond are examined in naming a mode's motion, so it may also stretch others.", "The lines are at their harmonic, transverse frequencies. Stability away from Γ wasn't calculated. Intensities are areas, averaged over directions and for a mole of the formula as it's written. A relative one has the largest as 100, and is null where symmetry forbids the line. Brackets give the direction of the field that is absorbed. Only the main shares of the kinetic energy are given.", "The remaining notes are on the crystal's structure and ground state.", "Nd is calculated as trivalent, with its 4f electrons held in the core, so their moment and levels are left out. Its PAW file is pslibrary's, regenerated with an added f projector that was set by agreement with VASP."], "caution": "Some of these results are doubtful; see the notes after them.", "structure": {"cell": {"a": 5.06, "b": 9.58, "c": 5.471, "beta": 102.19}, "sites": [["Nd", "2e", 0.0084, 0.25, 0.3491], ["P", "2e", 0.2924, 0.25, 0.9011], ["P", "4f", 0.2946, 0.5303, 0.4014], ["P", "4f", 0.3858, 0.5901, 0.0481]], "relaxed_in": "r²SCAN", "starting_structure": "a calculated one from the Materials Project"}, "values": {"infrared_active_lines": 15, "strongest_line_cm-1": null}, "ground_state": {"method": "r²SCAN", "program": "our DFT code", "energy_above_hull_meV_per_atom": 0, "magnetic_order_without_4f_moments": "none"}, "notes_on_the_results": {"notes": ["In r²SCAN the gap is only 0.18 eV, under the 0.3 eV that we ask of an infrared spectrum. So the spectrum's numbers are only as calculated, and none but the number of lines counts as a value.", "The Born charges, as means over directions and each element's atoms, are 2.90 for Nd and −0.58 for P. A line's dipole needn't follow from the mean Born charges, since their principal values run from 2.30 to 3.62 for Nd and from −1.62 to 1.18 for P.", "The remaining notes are on the crystal's structure and ground state.", "In r²SCAN, a gap as narrow as this crystal's is often half the real one, or less."]}, "run_times": {"this_property": ["Our DFT code, r²SCAN DFPT Γ-point phonons, permittivity and Born charges with their ground state (12 atoms, 84 k-points, 128-point k-mesh for the field's response in a reduced basis, 1,536-point k-mesh for the sum of the electric susceptibility): 3.7 min on 16 vCPUs (AMD EPYC)."]}}